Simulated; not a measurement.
{"formula": "Sc5RuAu4", "space_group": "P4/mmm", "property": "Bader charges", "method": {"name": "r²SCAN, with Bader's analysis of the density", "program": "our DFT code", "known_error": "In our tests on over 100 crystals, our DFT code's and VASP's mean charges of an element differed by 0.01 e in the median, and by about 0.3 e at most, in perchlorates, where our DFT code's match a calculation with all the electrons."}, "notes": ["Sites are numbered by element in the order of the structure's list, and are given only where an element's atoms differ by 0.05 e or more.", "A Bader charge is not an oxidation state: in a salt it's usually smaller, and in an alloy it also counts how the atoms share the space.", "Our own script averages the atoms' charges, and gives any maximum of the density on a bond between two like atoms of a non-metal or metalloid to those atoms.", "Electrons between the atoms, as in an electride, count as an atom's unless the density has a maximum there.", "The values leave out spin–orbit coupling."], "values": {"mean_charges_e": {"Sc": 1.62, "Ru": -1.7, "Au": -1.6}, "charges_of_unlike_sites_e": {"Sc1": 1.65, "Sc2": 1.65, "Sc3": 1.57, "Au1": -1.64, "Au2": -1.56}, "mean_basin_volumes_Å3": {"Sc": 10.8, "Ru": 24.6, "Au": 27.2}}, "structure": {"cell": {"a": 3.318, "c": 17}, "sites": [["Sc", "1a", 0, 0, 0], ["Sc", "2g", 0, 0, 0.2051], ["Sc", "2g", 0, 0, 0.4108], ["Ru", "1d", 0.5, 0.5, 0.5], ["Au", "2h", 0.5, 0.5, 0.1012], ["Au", "2h", 0.5, 0.5, 0.3066]], "relaxed_in": "r²SCAN", "starting_structure": "a calculated one from the Alexandria database"}, "ground_state": {"method": "r²SCAN", "program": "our DFT code", "energy_above_hull_meV_per_atom": 9, "magnetic_order": "none"}, "run_times": {"this_property": ["Our DFT code, r²SCAN single point with Bader charges (10 atoms, 484 k-points): 22 s on 4 vCPUs (AMD EPYC)."]}}